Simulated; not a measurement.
{"series": "interstitial H in a stack of SiO₂ on GaN(1-100), by its depth at interface 1, GaN(1-100) under SiO₂", "what_changes": "its depth, and with it the local bonds and strain, and the potential of any built-in field, which in a glass is an accident of this small cell", "about": "These values are gathered from the members' own records, and the series may have further members that aren't given here. A pair of members is compared in the methods that have both. The methods disagree on it if two put it in opposite orders, each by more than any stated margin, and it's otherwise too close to tell if one is within that margin. Signs are counted likewise. A percentage is null where the mean size is within the margin. Agreement between methods doesn't show that they're right.", "quantities": [{"quantity": "the formation energy of charge 0, in eV, with atoms exchanged with their elements"}, {"quantity": "the level +1/0, in eV over the valence edge of GaN", "methods_and_checks": ["Plane-wave PAW DFT, with waves that fade out about a cutoff of 510 eV and end at 561, the one k-point (¼, ¼, ¼) and 0.01 eV of Gaussian smearing. The meta-GGA r²SCAN and the screened hybrid HSE06 each relaxed all the atoms, at a fixed lattice. Each cell is a periodic stack of 200 to 350 atoms or so, and a charge's images are corrected for in a model of layered dielectrics. Each charge has the lowest form that a search found near that site with the charge kept at the defect. Where a level lies outside the stack's gap, one of its charges is only metastable, and may lie several eV over a form that gives its carrier to the bands. A layer's band edges are calculated apart, in the same functional on a k-mesh, and lined up by the potential at its inner atoms. They are the bulk material's, and lack a thin layer's confinement, though a monolayer's are those of the lone sheet. A crystal's have r²SCAN's shift from spin–orbit coupling, which nothing else has, and a glass's lie in the tails of its bands. Against 10 measured levels of dangling bonds at Si and SiC under SiO₂, HSE06 was 0.58 eV off on average (28% of the gap). That failed our check, as it did no better between like cases than predicting no change. On Si its +1/0 levels were on average 0.31 eV too low (28%), and its 0/−1 levels 0.13 eV too high (12%). On SiC those of a C adatom over a second-layer C, which may not be the measured centre, were 2.01 eV too high (62%). On the hollow site, which was tried afterwards, its +1/0 level was 0.43 eV too low (13%), and its 0/−1 level 0.92 eV too high (28%). Against 46 measured levels of main-group defects in bulk crystals, placed in the middle of such stacks' channels, HSE06 gave a value for 43, and was 0.13 eV off on average (7% of the gap). That missed our marks, but beat predicting no change between like cases. Against 24 measured levels of transition metals placed likewise, HSE06 was 0.18 eV off on average (13% of the gap). That passed our check. Against 9 measured levels in insulators, which are less surely assigned, HSE06 gave a value for 7, and was 0.54 eV off on average (8% of the insulator's calculated gap), mostly too low. That missed our marks, but beat predicting no change between like cases. Against 36 measured valence offsets at insulators, HSE06 was 0.73 eV off on average (36% of their size), mostly too low. That missed our marks, but beat predicting no change between like cases. HSE06's isotropic hyperfine couplings were a median of 22% from 9 measured ones. That missed our marks, but beat predicting no change between like cases."], "members": [{"member": "in charge +1, 5.5 Å into the GaN from interface 1, GaN(1-100) under SiO₂; in charge 0, 5.7 Å into the GaN from interface 1, GaN(1-100) under SiO₂ (started beside N87)", "note": "In HSE06 these two charges are never the lowest together. In HSE06's charge 0 the H is no atom or hydride, but still a proton on an anion, and each electron beyond charge +1 lies on the stack's own atoms beside it.", "HSE06": 3.35, "HISS": 3.87, "TASK": 3.04, "r²SCAN": 2.69}, {"member": "in charge +1, 2.7 Å into the GaN from interface 1, GaN(1-100) under SiO₂; in charge 0, 0.1 Å into the amorphous SiO₂ from interface 1, GaN(1-100) under SiO₂ (started beside N119)", "note": "In HSE06's charge 0 and −1 the H is no atom or hydride, but still a proton on an anion, and each electron beyond charge +1 lies on the stack's own atoms beside it.", "HSE06": 2.9, "TASK": 2.51, "r²SCAN": 2.28}, {"member": "in charge +1, 1.6 Å into the amorphous SiO₂ from interface 1, GaN(1-100) under SiO₂; in charge 0, 0.1 Å into the amorphous SiO₂ from interface 1, GaN(1-100) under SiO₂ (started beside O260)", "note": "In HSE06 these two charges are never the lowest together. In HSE06's charge 0 the H is no atom or hydride, but still a proton on an anion, and each electron beyond charge +1 lies on the stack's own atoms beside it.", "HSE06": 3.47, "HISS": 3.71, "TASK": 2.98}, {"member": "in charge +1, 1.6 Å into the amorphous SiO₂ from interface 1, GaN(1-100) under SiO₂; in charge 0, 0.1 Å into the amorphous SiO₂ from interface 1, GaN(1-100) under SiO₂ (started beside O212)", "note": "In HSE06 these two charges are never the lowest together. In HSE06's charge 0 the H is no atom or hydride, but still a proton on an anion, and each electron beyond charge +1 lies on the stack's own atoms beside it.", "HSE06": 3.47, "HISS": 3.71, "TASK": 2.99}, {"member": "in charge +1, 1.2 Å into the amorphous SiO₂ from interface 1, GaN(1-100) under SiO₂; in charge 0, 2.1 Å into the amorphous SiO₂ from interface 1, GaN(1-100) under SiO₂ (started beside N148)", "note": "In HSE06 these two charges are never the lowest together. In HSE06's charge 0 the H is no atom or hydride, but still a proton on an anion, and each electron beyond charge +1 lies on the stack's own atoms beside it.", "HSE06": 3.54, "HISS": 3.95, "TASK": 3.06, "r²SCAN": 2.87}, {"member": "in charge +1, 1.1 Å into the amorphous SiO₂ from interface 1, GaN(1-100) under SiO₂; in charge 0, 3.2 Å into the amorphous SiO₂ from interface 1, GaN(1-100) under SiO₂ (started beside O216)", "note": "In HSE06 these two charges are never the lowest together. In HSE06's charge 0 and −1 the defect's rebonding has left N160 short of a bond, about 5 Å away and 1.1 Å into the GaN from interface 1, GaN(1-100) under SiO₂. In charge 0 an unpaired electron is centred there. A carrier on such an atom counts as staying at the defect, but the place given and the model of the images don't follow it there. ", "HSE06": 4.5, "HISS": 4.84, "TASK": 3.67, "r²SCAN": 3.68}, {"member": "in charge +1, 1.6 Å into the amorphous SiO₂ from interface 1, GaN(1-100) under SiO₂; in charge 0, 3.2 Å into the amorphous SiO₂ from interface 1, GaN(1-100) under SiO₂ (started beside O208)", "note": "In HSE06 these two charges are never the lowest together. In HSE06's charge 0 and −1 the defect's rebonding has left N160 short of a bond, about 5 Å away and 1.1 Å into the GaN from interface 1, GaN(1-100) under SiO₂. In charge 0 an unpaired electron is centred there. A carrier on such an atom counts as staying at the defect, but the place given and the model of the images don't follow it there. ", "HSE06": 4.65, "HISS": 4.98, "TASK": 4.01, "r²SCAN": 3.84}]}, {"quantity": "the formation energy of charge +1, in eV, with atoms exchanged with their elements and the Fermi level at the valence edge of GaN"}, {"quantity": "the level 0/−1, in eV over the valence edge of GaN", "methods_and_checks": ["Plane-wave PAW DFT, with waves that fade out about a cutoff of 510 eV and end at 561, the one k-point (¼, ¼, ¼) and 0.01 eV of Gaussian smearing. The meta-GGA r²SCAN and the screened hybrid HSE06 each relaxed all the atoms, at a fixed lattice. Each cell is a periodic stack of 200 to 350 atoms or so, and a charge's images are corrected for in a model of layered dielectrics. Each charge has the lowest form that a search found near that site with the charge kept at the defect. Where a level lies outside the stack's gap, one of its charges is only metastable, and may lie several eV over a form that gives its carrier to the bands. A layer's band edges are calculated apart, in the same functional on a k-mesh, and lined up by the potential at its inner atoms. They are the bulk material's, and lack a thin layer's confinement, though a monolayer's are those of the lone sheet. A crystal's have r²SCAN's shift from spin–orbit coupling, which nothing else has, and a glass's lie in the tails of its bands. Against 10 measured levels of dangling bonds at Si and SiC under SiO₂, HSE06 was 0.58 eV off on average (28% of the gap). That failed our check, as it did no better between like cases than predicting no change. On Si its +1/0 levels were on average 0.31 eV too low (28%), and its 0/−1 levels 0.13 eV too high (12%). On SiC those of a C adatom over a second-layer C, which may not be the measured centre, were 2.01 eV too high (62%). On the hollow site, which was tried afterwards, its +1/0 level was 0.43 eV too low (13%), and its 0/−1 level 0.92 eV too high (28%). Against 46 measured levels of main-group defects in bulk crystals, placed in the middle of such stacks' channels, HSE06 gave a value for 43, and was 0.13 eV off on average (7% of the gap). That missed our marks, but beat predicting no change between like cases. Against 24 measured levels of transition metals placed likewise, HSE06 was 0.18 eV off on average (13% of the gap). That passed our check. Against 9 measured levels in insulators, which are less surely assigned, HSE06 gave a value for 7, and was 0.54 eV off on average (8% of the insulator's calculated gap), mostly too low. That missed our marks, but beat predicting no change between like cases. Against 36 measured valence offsets at insulators, HSE06 was 0.73 eV off on average (36% of their size), mostly too low. That missed our marks, but beat predicting no change between like cases. HSE06's isotropic hyperfine couplings were a median of 22% from 9 measured ones. That missed our marks, but beat predicting no change between like cases."], "members": [{"member": "in charge 0, 5.7 Å into the GaN from interface 1, GaN(1-100) under SiO₂; in charge −1, 5.3 Å into the GaN from interface 1, GaN(1-100) under SiO₂ (started beside N87)", "note": "In HSE06 these two charges are never the lowest together. In HSE06's charge 0 the H is no atom or hydride, but still a proton on an anion, and each electron beyond charge +1 lies on the stack's own atoms beside it.", "HSE06": 2.18, "HISS": 2.56, "TASK": 1.65, "r²SCAN": 1.65}, {"member": "in charge 0, 0.1 Å into the amorphous SiO₂ from interface 1, GaN(1-100) under SiO₂; in charge −1, 0.3 Å into the amorphous SiO₂ from interface 1, GaN(1-100) under SiO₂ (started beside N119)", "note": "In HSE06's charge 0 and −1 the H is no atom or hydride, but still a proton on an anion, and each electron beyond charge +1 lies on the stack's own atoms beside it."}, {"member": "in charge 0, 0.1 Å into the amorphous SiO₂ from interface 1, GaN(1-100) under SiO₂; in charge −1, 1.1 Å into the amorphous SiO₂ from interface 1, GaN(1-100) under SiO₂ (started beside O260)", "note": "In HSE06 these two charges are never the lowest together. In HSE06's charge 0 the H is no atom or hydride, but still a proton on an anion, and each electron beyond charge +1 lies on the stack's own atoms beside it.", "HSE06": 2.47, "HISS": 2.81, "TASK": 1.92, "r²SCAN": 1.87}, {"member": "in charge 0, 0.1 Å into the amorphous SiO₂ from interface 1, GaN(1-100) under SiO₂; in charge −1, 1.1 Å into the amorphous SiO₂ from interface 1, GaN(1-100) under SiO₂ (started beside O212)", "note": "In HSE06 these two charges are never the lowest together. In HSE06's charge 0 the H is no atom or hydride, but still a proton on an anion, and each electron beyond charge +1 lies on the stack's own atoms beside it.", "HSE06": 2.47, "HISS": 2.81, "TASK": 1.92, "r²SCAN": 1.87}, {"member": "in charge 0, 2.1 Å into the amorphous SiO₂ from interface 1, GaN(1-100) under SiO₂; in charge −1, 1.0 Å into the amorphous SiO₂ from interface 1, GaN(1-100) under SiO₂ (started beside N148)", "note": "In HSE06 these two charges are never the lowest together. In HSE06's charge 0 the H is no atom or hydride, but still a proton on an anion, and each electron beyond charge +1 lies on the stack's own atoms beside it."}, {"member": "in charge 0, 3.2 Å into the amorphous SiO₂ from interface 1, GaN(1-100) under SiO₂; in charge −1, 3.2 Å into the amorphous SiO₂ from interface 1, GaN(1-100) under SiO₂ (started beside O216)", "note": "In HSE06 these two charges are never the lowest together. In HSE06's charge 0 and −1 the defect's rebonding has left N160 short of a bond, about 5 Å away and 1.1 Å into the GaN from interface 1, GaN(1-100) under SiO₂. In charge 0 an unpaired electron is centred there. A carrier on such an atom counts as staying at the defect, but the place given and the model of the images don't follow it there. ", "HSE06": 1.82, "HISS": 2.31, "TASK": 1.24, "r²SCAN": 1.3}, {"member": "in charge 0, 3.2 Å into the amorphous SiO₂ from interface 1, GaN(1-100) under SiO₂; in charge −1, 3.2 Å into the amorphous SiO₂ from interface 1, GaN(1-100) under SiO₂ (started beside O208)", "note": "In HSE06 these two charges are never the lowest together. In HSE06's charge 0 and −1 the defect's rebonding has left N160 short of a bond, about 5 Å away and 1.1 Å into the GaN from interface 1, GaN(1-100) under SiO₂. In charge 0 an unpaired electron is centred there. A carrier on such an atom counts as staying at the defect, but the place given and the model of the images don't follow it there. ", "HSE06": 1.82, "HISS": 2.32, "TASK": 1.23, "r²SCAN": 1.3}]}, {"quantity": "the level +1/−1, in eV over the valence edge of GaN", "methods_and_checks": ["Plane-wave PAW DFT, with waves that fade out about a cutoff of 510 eV and end at 561, the one k-point (¼, ¼, ¼) and 0.01 eV of Gaussian smearing. The meta-GGA r²SCAN and the screened hybrid HSE06 each relaxed all the atoms, at a fixed lattice. Each cell is a periodic stack of 200 to 350 atoms or so, and a charge's images are corrected for in a model of layered dielectrics. Each charge has the lowest form that a search found near that site with the charge kept at the defect. Where a level lies outside the stack's gap, one of its charges is only metastable, and may lie several eV over a form that gives its carrier to the bands. A layer's band edges are calculated apart, in the same functional on a k-mesh, and lined up by the potential at its inner atoms. They are the bulk material's, and lack a thin layer's confinement, though a monolayer's are those of the lone sheet. A crystal's have r²SCAN's shift from spin–orbit coupling, which nothing else has, and a glass's lie in the tails of its bands. Against 10 measured levels of dangling bonds at Si and SiC under SiO₂, HSE06 was 0.58 eV off on average (28% of the gap). That failed our check, as it did no better between like cases than predicting no change. On Si its +1/0 levels were on average 0.31 eV too low (28%), and its 0/−1 levels 0.13 eV too high (12%). On SiC those of a C adatom over a second-layer C, which may not be the measured centre, were 2.01 eV too high (62%). On the hollow site, which was tried afterwards, its +1/0 level was 0.43 eV too low (13%), and its 0/−1 level 0.92 eV too high (28%). Against 46 measured levels of main-group defects in bulk crystals, placed in the middle of such stacks' channels, HSE06 gave a value for 43, and was 0.13 eV off on average (7% of the gap). That missed our marks, but beat predicting no change between like cases. Against 24 measured levels of transition metals placed likewise, HSE06 was 0.18 eV off on average (13% of the gap). That passed our check. Against 9 measured levels in insulators, which are less surely assigned, HSE06 gave a value for 7, and was 0.54 eV off on average (8% of the insulator's calculated gap), mostly too low. That missed our marks, but beat predicting no change between like cases. Against 36 measured valence offsets at insulators, HSE06 was 0.73 eV off on average (36% of their size), mostly too low. That missed our marks, but beat predicting no change between like cases. HSE06's isotropic hyperfine couplings were a median of 22% from 9 measured ones. That missed our marks, but beat predicting no change between like cases."], "members": [{"member": "in charge +1, 5.5 Å into the GaN from interface 1, GaN(1-100) under SiO₂; in charge −1, 5.3 Å into the GaN from interface 1, GaN(1-100) under SiO₂ (started beside N87)", "note": "In HSE06's charge 0 the H is no atom or hydride, but still a proton on an anion, and each electron beyond charge +1 lies on the stack's own atoms beside it.", "HISS": 3.22, "TASK": 2.34, "r²SCAN": 2.17}, {"member": "in charge +1, 1.2 Å into the amorphous SiO₂ from interface 1, GaN(1-100) under SiO₂; in charge −1, 1.0 Å into the amorphous SiO₂ from interface 1, GaN(1-100) under SiO₂ (started beside N148)", "note": "In HSE06's charge 0 the H is no atom or hydride, but still a proton on an anion, and each electron beyond charge +1 lies on the stack's own atoms beside it."}, {"member": "in charge +1, 1.6 Å into the amorphous SiO₂ from interface 1, GaN(1-100) under SiO₂; in charge −1, 1.1 Å into the amorphous SiO₂ from interface 1, GaN(1-100) under SiO₂ (started beside O260)", "note": "In HSE06's charge 0 the H is no atom or hydride, but still a proton on an anion, and each electron beyond charge +1 lies on the stack's own atoms beside it.", "HSE06": 2.97, "HISS": 3.26, "TASK": 2.45, "r²SCAN": 2.34}, {"member": "in charge +1, 1.6 Å into the amorphous SiO₂ from interface 1, GaN(1-100) under SiO₂; in charge −1, 1.1 Å into the amorphous SiO₂ from interface 1, GaN(1-100) under SiO₂ (started beside O212)", "note": "In HSE06's charge 0 the H is no atom or hydride, but still a proton on an anion, and each electron beyond charge +1 lies on the stack's own atoms beside it.", "HSE06": 2.97, "HISS": 3.26, "TASK": 2.45, "r²SCAN": 2.34}, {"member": "in charge +1, 1.1 Å into the amorphous SiO₂ from interface 1, GaN(1-100) under SiO₂; in charge −1, 3.2 Å into the amorphous SiO₂ from interface 1, GaN(1-100) under SiO₂ (started beside O216)", "note": "In HSE06's charge 0 and −1 the defect's rebonding has left N160 short of a bond, about 5 Å away and 1.1 Å into the GaN from interface 1, GaN(1-100) under SiO₂. In charge 0 an unpaired electron is centred there. A carrier on such an atom counts as staying at the defect, but the place given and the model of the images don't follow it there. ", "HSE06": 3.16, "HISS": 3.57, "TASK": 2.45, "r²SCAN": 2.49}, {"member": "in charge +1, 1.6 Å into the amorphous SiO₂ from interface 1, GaN(1-100) under SiO₂; in charge −1, 3.2 Å into the amorphous SiO₂ from interface 1, GaN(1-100) under SiO₂ (started beside O208)", "note": "In HSE06's charge 0 and −1 the defect's rebonding has left N160 short of a bond, about 5 Å away and 1.1 Å into the GaN from interface 1, GaN(1-100) under SiO₂. In charge 0 an unpaired electron is centred there. A carrier on such an atom counts as staying at the defect, but the place given and the model of the images don't follow it there. ", "HSE06": 3.24, "HISS": 3.65, "TASK": 2.62}]}, {"quantity": "the formation energy of charge −1, in eV, with atoms exchanged with their elements and the Fermi level at the valence edge of GaN"}]}